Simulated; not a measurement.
{"formula": "Cs3Sb2Cl9", "space_group": "P-3m1", "property": "electric field gradients and quadrupole couplings", "method": {"name": "r²SCAN+rVV10", "program": "dft", "known_error": "In our tests on 74 crystals, 83 quadrupole couplings of various elements lay typically 10% from the measured ones, and within 25% four times in five, though small ones can be far off."}, "notes": ["The gradients are for atoms at rest. Vzz is the tensor's principal value of largest size. A coupling is the size of eQVzz/h, for the isotope's tabulated quadrupole moment Q (Stone, IAEA, INDC(NDS)-0833, 2021). A site's number counts its element's sites in the structure's order.", "Spin–orbit coupling is left out, which can move the gradients at and beside Sb. In our tests it moved some heavy elements' by next to nothing, and Bi's in Bi₂Se₃ by over half.", "The remaining notes are on the crystal's structure and ground state.", "The gap of a halide in r²SCAN+rVV10 is typically 25 to 35% too narrow, by our tests.", "With spin–orbit coupling a gap in r²SCAN+rVV10 is usually too narrow, so it needn't be nearer the real one than the gap without."], "structure": {"cell": {"a": 7.497, "c": 9.231}, "sites": [["Cs", "1a", 0, 0, 0], ["Cs", "2d", "1/3", "2/3", 0.3311], ["Sb", "2d", "1/3", "2/3", 0.8094], ["Cl", "3e", 0.5, 0, 0], ["Cl", "6i", 0.1714, 0.8286, 0.6611]], "relaxed_in": "r²SCAN+rVV10", "starting_structure": "a calculated one from the Materials Project"}, "values": {"sites": {"Cs1": {"Vzz_1e21_V_per_m2": 0.5, "asymmetry": 0.0, "isotope": "133Cs", "quadrupole_coupling_size_MHz": 0.042, "highest_NQR_line_MHz": 0.009}, "Cs2": {"Vzz_1e21_V_per_m2": -0.149, "asymmetry": 0.0, "isotope": "133Cs", "quadrupole_coupling_size_MHz": 0.012, "highest_NQR_line_MHz": 0.003}, "Sb": {"Vzz_1e21_V_per_m2": -5.43, "asymmetry": 0.0, "isotope": "121Sb", "quadrupole_coupling_size_MHz": 71.3, "highest_NQR_line_MHz": 21.4}, "Cl1": {"Vzz_1e21_V_per_m2": 11.1, "asymmetry": 0.04, "Vzz_axis": "towards a neighbouring Sb", "isotope": "35Cl", "quadrupole_coupling_size_MHz": 22.0, "highest_NQR_line_MHz": 11.0}, "Cl2": {"Vzz_1e21_V_per_m2": 13.3, "asymmetry": 0.01, "Vzz_axis": "towards a neighbouring Sb", "isotope": "35Cl", "quadrupole_coupling_size_MHz": 26.2, "highest_NQR_line_MHz": 13.1}}}, "ground_state": {"method": "r²SCAN+rVV10", "program": "dft", "energy_above_hull_meV_per_atom": 0, "magnetic_order": "none"}, "notes_on_the_results": {"notes": ["By Löwdin's projections, Cl1's p orbital along the axis of Vzz holds 1.68 electrons, and the two across it 1.89 each on average; Cl2's p orbital along the axis of Vzz holds 1.63 electrons, and the two across it 1.88 each on average. These counts move charge from anions to cations, so they compare only between sites with like neighbours, and to about 0.03 electron. In our tests such counts followed large changes of a gradient, but not always those of about 10%."]}, "run_times": {"this_property": ["r²SCAN+rVV10 single point with electric field gradients (14 atoms, 100 k-points): 20 s on 4 vCPUs (AMD EPYC).", "r²SCAN+rVV10 single point (14 atoms, 100 k-points): 24 s on 4 vCPUs (AMD EPYC).", "Together these used 2.9 vCPU-minutes."]}}